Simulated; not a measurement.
{"formula": "Zr2V2Rh", "space_group": "I4/mmm", "property": "barrier to an atom's migration", "of": {"atom": "V", "mechanism": "vacancy", "path": "the easiest"}, "method": {"name": "r²SCAN in a supercell, on paths from nudged elastic bands in the learned potential PET-OMat", "program": "The DFT code, with UPET 0.3.1 and ASE 3.30 for the paths", "known_error": "For vacancies in eight pure metals in our tests, plain r²SCAN missed measured barriers by 0.12 eV on average."}, "notes": ["The barrier is the least energy, above the lowest form of one isolated vacancy, at which the hops that were found join into an endless path. The energy to make the vacancy, its binding to other defects, and zero-point motion are left out.", "The supercell has 80 atoms and repeats every 9.2 Å, with the crystal's lattice held. The vacancy is neutral, since the crystal is a metal.", "The potential's own figures and the size corrections come from structures that the learned potential PET-OMat relaxed and DFT didn't. The potential was trained on PBE.", "Only hops between V's own sites were tried, though in an alloy a path through another element's may be lower.", "Each energy has its own size correction, for the strain between the defect and its periodic copies, which the potential finds in a cell of 320 atoms.", "For such a defect a potential can be much farther from DFT than for a simple ion in a salt. PET-OMat takes no spins as input, and learned mostly from parallel ones.", "The search follows a limited number of forms and hops, and can miss a lower path.", "Fixed settings of the search for hops, unless a run says otherwise: BFGS relaxes the defect's forms to 0.015 eV/Å or for 150 steps, whichever comes first. Each hop is first relaxed halfway along, in up to 5 of the roomiest ways past the atoms in between. Only hops that may bear on a barrier, and a few more, get a band, by one of those ways. Another way gets one only if its middle lies below that band's top, so a lower way can be missed. A band starts with 5 to 9 images between its ends, and has springs of 1 eV/Å² and the improved tangent. FIRE moves it to 0.3 eV/Å or for 25 steps, and then, with its top image climbing and looser limits for the others, to 0.04 eV/Å or for 80 steps. A band that passes a resting place is split there. A top image that hasn't settled is then moved on its own, by BFGS. A hop is given up if its ends relax to other places, if over 0.12 eV/Å is left on its top image, or if an atom jumps over 2.2 Å between images. In a larger cell BFGS relaxes each form and saddle to 0.01 eV/Å or for 110 steps, with a saddle kept from moving along its unstable mode, or along its band if none is found. It counts as lost there if its fastest atom's distance to one of its 4 nearest neighbours changes by over 0.3 Å. Any band still running 120 minutes into the search is stopped, and so is any relaxation at 180 minutes.", "Fixed settings of the denser bands in PET-OMat: up to 12 hops that still have no saddle, and may decide the easiest path or the barrier that was asked for, get such bands from two starts, and keep the lower. Those have 7 to 35 images between their ends, whatever number the run has set, and springs of 5 eV/Å². FIRE moves them whole for up to 250 steps, and only then do their top images climb, by BFGS. They are given up 220 minutes into the search, and in this potential the search's other two limits on time are 180 minutes longer than usual.", "Fixed settings of DFT's correction of a hop: it takes up to 10 quasi-Newton steps, which start from the potential's force constants and move no atom over 0.2 Å. They end once the next is predicted to change the energy by under 0.02 eV, or 0.06 after the last that is allowed, and that change is added. A saddle whose first forces reach 0.15 eV/Å (rms) is also tested by a step off it, if any step is left.", "The remaining notes are on the crystal's structure and ground state.", "r²SCAN can give a metal moments that are too large, or that the real one lacks, and can choose the wrong order."], "caution": "Some of these results are doubtful; see the notes after them.", "structure": {"cell": {"a": 3.267, "c": 16.192}, "sites": [["Zr", "4e", 0, 0, 0.3987], ["V", "4e", 0, 0, 0.2081], ["Rh", "2a", 0, 0, 0]], "relaxed_in": "r²SCAN", "starting_structure": "a guess, made by putting other elements into a known structure and scaling its cell"}, "values": {"barrier_eV": 0.58, "path_crosses_the_crystal": "in the ab plane", "hops_calculated_in_DFT": [{"between": "two V sites", "length_Å": 2.68, "saddle_above_the_lowest_form_eV": 0.58}], "neighbours_of_the_moving_atom": {"at_the_limiting_saddle": "4 V at 2.73 Å and 2 Zr at 2.77 Å", "nearest_other_atom_there": "Zr at 3.36 Å", "nearest_V_there_had_they_not_moved": "2.67 Å", "nearest_V_when_it_is_on_its_lattice_site": "4 at 2.68 Å"}, "size_correction_in_the_barrier_eV": 0.01, "by_the_learned_potential_alone": {"barrier_eV": 0.64, "energies_along_the_limiting_hop_without_size_correction_eV": [0.0, 0.26, 0.54, 0.63, 0.52, 0.25, 0.0], "limiting_hop_bows_by_Å": 0.0}}, "ground_state": {"method": "r²SCAN", "program": "dft", "energy_above_hull_meV_per_atom": 53, "magnetic_order": "antiferromagnetic"}, "notes_on_the_results": {"notes": ["The supercell's net moment is 0.3 μB with the vacancy at rest, and 1.5 at the saddle, where the moving V has 1.9. Each was started from one pattern of spins, and other states of the spins or orbitals, which weren't searched, could shift the barrier. Hops that differ only in the spins of their two sites count as one, so another of them may be lower.", "On the potential's vacancy and saddle, r²SCAN found forces of 0.15 eV/Å (rms). Relaxing them in r²SCAN moved atoms by up to 0.17 Å. That took 3 steps for the vacancy and 2 steps for the saddle.", "Of 2 candidate hops, the potential has a finished band for 1. Those with no finished band include one of 3.27 Å along a, whose roughly relaxed middle lies at 2.07 eV.", "No barrier is given for all three directions, since V's sites don't join up in all three directions by hops of up to 6.3 Å, the longest that the search follows.", "In the supercell the potential has 0.63 eV for the saddle that limits its own easiest path, and on the same structures, with no atom moved, a second potential, MACE-MPA-0, has 0.57 eV.", "The remaining notes are on the crystal's structure and ground state.", "In its magnetic order, a distortion strains the crystal by up to 1.3%, which is averaged out in the structure that is given."]}, "run_times": {"this_property": ["The learned potential PET-OMat, relaxations and nudged elastic bands for a vacancy's hops, then single points of the smaller cell in MACE-MPA-0 (79 atoms, at least 1 path, minima and saddles relaxed again with 319 atoms): 72 s on 16 vCPUs (AMD EPYC).", "The learned potential PET-OMat, finite-difference Hessian to precondition DFT's steps, 2 runs (79 atoms): 59 to 63 s each on 4 vCPUs (AMD EPYC).", "r²SCAN single point, 7 runs (79 atoms, 75 k-points, spin-polarised): 6.7 to 11 min each on 16 vCPUs, summing to 60 min.", "Together these used 16 vCPU-hours."]}}